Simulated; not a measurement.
{"formula": "CuTa4S8", "space_group": "P-1", "property": "electric field gradients and quadrupole couplings", "method": {"name": "r²SCAN+rVV10", "program": "dft", "known_error": "In our tests on 74 crystals, 83 quadrupole couplings of various elements lay typically 10% from the measured ones, and within 25% four times in five, though small ones can be far off."}, "notes": ["The gradients are for atoms at rest. Vzz is the tensor's principal value of largest size. A coupling is the size of eQVzz/h, for the isotope's tabulated quadrupole moment Q (Stone, IAEA, INDC(NDS)-0833, 2021). A site's number counts its element's sites in the structure's order.", "Spin–orbit coupling is left out, which can move the gradients at and beside Ta. In our tests it moved some heavy elements' by next to nothing, and Bi's in Bi₂Se₃ by over half."], "caution": "Some of these results are doubtful; see the notes after them.", "values": {"sites": {"Cu": {"Vzz_1e21_V_per_m2": -2.55, "asymmetry": 0.21, "Vzz_axis": "towards a neighbouring S", "isotope": "63Cu", "quadrupole_coupling_size_MHz": 13.6, "highest_NQR_line_MHz": 6.84}, "Ta1": {"Vzz_1e21_V_per_m2": -12.6, "asymmetry": 0.71, "isotope": "181Ta", "quadrupole_coupling_size_MHz": 962, "highest_NQR_line_MHz": 195}, "Ta2": {"Vzz_1e21_V_per_m2": -13.5, "asymmetry": 0.53, "isotope": "181Ta", "quadrupole_coupling_size_MHz": 1038, "highest_NQR_line_MHz": 216}, "Ta3": {"Vzz_1e21_V_per_m2": -9.76, "asymmetry": 0.69, "isotope": "181Ta", "quadrupole_coupling_size_MHz": 748, "highest_NQR_line_MHz": 152}, "Ta4": {"Vzz_1e21_V_per_m2": -9.81, "asymmetry": 0.7, "isotope": "181Ta", "quadrupole_coupling_size_MHz": 752, "highest_NQR_line_MHz": 153}, "S1": {"Vzz_1e21_V_per_m2": -3.9, "asymmetry": 0.08, "isotope": "33S", "quadrupole_coupling_size_MHz": 6.55, "highest_NQR_line_MHz": 3.28}, "S2": {"Vzz_1e21_V_per_m2": -3.35, "asymmetry": 0.08, "isotope": "33S", "quadrupole_coupling_size_MHz": 5.62, "highest_NQR_line_MHz": 2.81}, "S3": {"Vzz_1e21_V_per_m2": -0.43, "asymmetry": 0.23, "isotope": "33S", "quadrupole_coupling_size_MHz": 0.715, "highest_NQR_line_MHz": 0.361}, "S4": {"Vzz_1e21_V_per_m2": 3.36, "asymmetry": 0.94, "isotope": "33S", "quadrupole_coupling_size_MHz": 5.64, "highest_NQR_line_MHz": 3.21}, "S5": {"Vzz_1e21_V_per_m2": 3.01, "asymmetry": 0.62, "isotope": "33S", "quadrupole_coupling_size_MHz": 5.05, "highest_NQR_line_MHz": 2.68}, "S6": {"Vzz_1e21_V_per_m2": 3.02, "asymmetry": 0.63, "isotope": "33S", "quadrupole_coupling_size_MHz": 5.06, "highest_NQR_line_MHz": 2.69}, "S7": {"Vzz_1e21_V_per_m2": -2.51, "asymmetry": 0.19, "isotope": "33S", "quadrupole_coupling_size_MHz": 4.22, "highest_NQR_line_MHz": 2.12}, "S8": {"Vzz_1e21_V_per_m2": -2.53, "asymmetry": 0.18, "isotope": "33S", "quadrupole_coupling_size_MHz": 4.24, "highest_NQR_line_MHz": 2.13}}}, "structure": {"cell": {"a": 5.771, "b": 6.672, "c": 12.645, "alpha": 97.56, "beta": 94.48, "gamma": 90}, "sites": [["Cu", "2i", 0.1706, 0.2591, 0.0362], ["Ta", "2i", 0.216, 0.3146, 0.2589], ["Ta", "2i", 0.2173, 0.8149, 0.2597], ["Ta", "2i", 0.3, 0.4394, 0.7408], ["Ta", "2i", 0.2999, 0.9312, 0.7409], ["S", "2i", 0.0999, 0.655, 0.6191], ["S", "2i", 0.1038, 0.1555, 0.6216], ["S", "2i", 0.1434, 0.2155, 0.8621], ["S", "2i", 0.1502, 0.7165, 0.8662], ["S", "2i", 0.3553, 0.027, 0.1309], ["S", "2i", 0.3553, 0.5384, 0.1309], ["S", "2i", 0.3944, 0.0963, 0.3837], ["S", "2i", 0.3944, 0.5951, 0.3836]], "relaxed_in": "r²SCAN+rVV10", "starting_structure": "a guess, made by putting other elements into another crystal's structure, and relaxing or resizing it with learned potentials"}, "ground_state": {"method": "r²SCAN+rVV10", "program": "dft", "energy_above_hull_meV_per_atom": 0, "magnetic_order": "none"}, "notes_on_the_results": {"notes": ["By Löwdin's projections, Cu's d orbitals hold 9.72 electrons, and dxy + dx²−y² − (dxz + dyz)/2 − dz² is +0.10, with z along the axis of Vzz. These counts move charge from anions to cations, so they compare only between sites with like neighbours, and to about 0.03 electron. A positive imbalance makes Vzz more positive, but uneven p orbitals, which aren't counted, often outweigh it.", "At Ta1, Ta2, Ta3, Ta4, S1, S2, S3, S4, S5, S6, S7 and S8, a coarser mesh of k-points may change the gradient by up to a quarter, or by 0.04 × 10²¹ V/m² where it is small.", "Where the asymmetry is near 1, Vzz's sign and axis say little."]}, "run_times": {"this_property": ["r²SCAN+rVV10 single point with electric field gradients, 2 runs (26 atoms): 24 s (120 k-points) and 44 s (224 k-points) on 16 vCPUs (AMD EPYC).", "r²SCAN+rVV10 single point (26 atoms, 216 k-points): 52 s on 16 vCPUs (AMD EPYC).", "Together these used 32 vCPU-minutes."]}}